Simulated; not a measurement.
{"formula": "Ti2NiRuSb2", "space_group": "I-42d", "property": "second-order optical susceptibility", "method": {"name": "r²SCAN perturbation theory to third order, for the electrons at low frequency with the ions held", "program": "The DFT code, with our own scripts for the figures over directions", "known_error": "In our tests on CdTe, ZnGeP₂, GaAs and ZnO, whose gaps in r²SCAN are under 1.5 eV, the largest entries were 1.2, 1.2, 1.35 and 3.2 times those measured with infrared light (ZnO's by Zu et al., arXiv:2304.14532), and a smaller entry was far rougher."}, "notes": ["The response has local fields but no excitons, and keeps r²SCAN's own gap, which is about 0.5 eV on its k-mesh, though a mesh can miss the band edges.", "d is half of χ⁽²⁾, in Voigt's notation with x, y and z along a, b and c. Symmetry, and Kleinman's at low frequency, gives the entries that aren't listed, and all change sign in the inverted crystal.", "A powder's d is Kurtz and Perry's root mean square over orientations, which ignores phase matching. The largest d is a size, without its sign.", "A direction in square brackets is a lattice vector's.", "The values leave out spin–orbit coupling."], "caution": "The crystal's structure or ground state is in some doubt; see the notes after the results.", "values": {"powder_d_pm_per_V": 12.2, "largest_d_with_pump_and_harmonic_polarised_alike_pm_per_V": 16.7, "light_polarised_for_that_d": "along [221]", "d_pm_per_V": {"d14": -14.4}, "refractive_indices_for_light_polarised": {"across c": 4.435, "along c": 4.454}, "miller_ratio_pm_per_V": 0.002}, "structure": {"cell": {"a": 6.019, "c": 12.003}, "sites": [["Ti", "8d", 0.2546, 0.25, 0.125], ["Ni", "4a", 0, 0, 0], ["Ru", "4b", 0, 0, 0.5], ["Sb", "8d", 0.7622, 0.25, 0.125]], "relaxed_in": "r²SCAN", "starting_structure": "a calculated one from the Open Quantum Materials Database"}, "ground_state": {"method": "r²SCAN", "program": "dft", "energy_above_hull_meV_per_atom": 0, "magnetic_order": "none"}, "notes_on_the_results": {"notes": ["Miller's ratio is the powder's d over the cube of the mean linear susceptibility. The run bounds its own numerical error at 0.28 pm/V in an entry of d.", "The remaining notes are on the crystal's structure and ground state.", "Without spin–orbit coupling, a narrow gap in r²SCAN of a compound of Sb, Te, Hg or Tl can be too wide as well as too narrow."]}, "run_times": {"this_property": ["r²SCAN DFPT Raman tensors and χ⁽²⁾ with their ground state (12 atoms, 4×4×4 k-mesh, 6×6×6 k-mesh for the density and further k-points of its own for the field's response): 3.2 min on 16 vCPUs (Intel Xeon)."]}}